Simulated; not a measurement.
{"series": "on β-Si₃N₄(0001) with 6.0 NH₂ and 6.0 NH per nm²: first AlMe₃ monomer binds at N–H and loses Me as CH₄; then NH₃ replaces the grafted group's Me with NH₂, releasing CH₄ (twice); and in this step MCl₃ binds at the grafted group's N–H and loses Cl as HCl", "what_changes": "the central atom M", "about": "These values are gathered from the members' own records, and the series may have further members that aren't given here. A pair of members is compared in the methods that have both. The methods disagree on it if two put it in opposite orders, each by more than any stated margin, and it's otherwise too close to tell if one is within that margin. Signs are counted likewise. A percentage is null where the mean size is within the margin. Agreement between methods doesn't show that they're right.", "quantities": [{"quantity": "the barrier from the lowest earlier minimum on the surface to the saddle, in eV", "methods_and_checks": ["Plane-wave PAW DFT on slabs in VASP 6.6.1, with no zero-point terms. A learned potential proposed the structures, r²SCAN+rVV10 converged them, and any other method is a single point on those. This sort of step missed our check against measurements. Against 4 measured apparent activation energies, of silanes with silica's OH and of water with Al–CH₃, with zero-point terms added, r²SCAN+rVV10 was off by 0.27 eV on average (31% of their mean size), and too low in 2. On the same structures the error was 0.26 eV (30%) in HSE06-D3(BJ), 0.28 eV (33%) in rev-vdW-DF2, 0.48 eV (56%) in RPBE. Of 5 differences over 0.3 eV between those cases, r²SCAN+rVV10 had the right sign in 3, and was off by 0.45 eV (55%) on average. One reference was measured in supercritical CO₂, and one is our slope through two measured rates. No barrier of a metal precursor, or on a nitride, was checked. As a rough test of energies, one molecule's ligand exchanges in r²SCAN+rVV10 released this share of a whole cycle's measured heat, which includes the film's condensation: 72% for Al₂O₃. These checks, and any counts of repeated searches, are from calculations in our DFT code, another code. On our DFT code's structures for 81 cases, VASP's barriers and energies differed from that code's by a mean 0.016 eV in r²SCAN+rVV10 (1.4% of their mean size), by 0.009 eV or less in HSE06-D3(BJ) and RPBE (under 1%), and by 0.031 eV in rev-vdW-DF2 (3%). In the 38 quickest of 64 cases that were repeated whole, r²SCAN+rVV10's values differed by a median 0.013 eV (1%). But three of those searches ended with another path or site, and had values up to fourfold, or 1.5 eV, apart. RPBE has no dispersion term, so can put a state that dispersion binds, as it does a large adsorbed molecule, far too high. The methods' agreement is therefore also counted without it."], "members": [{"member": "Al (monomer)", "note": "In such a lowest product the bridging N usually keeps both its H atoms, and the graft can gain a further bond to the surface, which the value includes.", "r²SCAN+rVV10": 0.91, "HSE06-D3(BJ)": 0.91, "rev-vdW-DF2": 0.83, "RPBE": 1.01}, {"member": "B", "note": "Its own record lists a doubt. Its largest rise ends at a product far above its lowest. In such a lowest product the bridging N usually keeps both its H atoms, and the graft can gain a further bond to the surface, which the value includes.", "r²SCAN+rVV10": 0.74, "HSE06-D3(BJ)": 0.8, "rev-vdW-DF2": 0.73, "RPBE": 0.84}], "agreement": {"margin": 0.03, "all methods but RPBE": {"on_each_member's_sign": {"agree": 2, "disagree": 0}, "on_each_pair's_order": {"agree": 1, "disagree": 0}}, "all methods": {"on_each_member's_sign": {"agree": 2, "disagree": 0}, "on_each_pair's_order": {"agree": 1, "disagree": 0}}, "HSE06-D3(BJ) against r²SCAN+rVV10": {"on_each_member's_sign": {"agree": 2, "disagree": 0}, "on_each_pair's_order": {"agree": 1, "disagree": 0}, "mean_difference": 0.03, "mean_absolute_difference_as_percent_of_the_mean_size": 3.6, "mean_absolute_difference_in_changes_between_members_as_percent_of_their_mean_size": 35.3}, "rev-vdW-DF2 against r²SCAN+rVV10": {"on_each_member's_sign": {"agree": 2, "disagree": 0}, "on_each_pair's_order": {"agree": 1, "disagree": 0}, "mean_difference": -0.045, "mean_absolute_difference_as_percent_of_the_mean_size": 5.5, "mean_absolute_difference_in_changes_between_members_as_percent_of_their_mean_size": 41.2}, "RPBE against r²SCAN+rVV10": {"on_each_member's_sign": {"agree": 2, "disagree": 0}, "on_each_pair's_order": {"agree": 1, "disagree": 0}, "mean_difference": 0.1, "mean_absolute_difference_as_percent_of_the_mean_size": 12.1, "mean_absolute_difference_in_changes_between_members_as_percent_of_their_mean_size": 0.0}}}, {"quantity": "the largest rise on the whole way from the reactants to the products, any desorption included, in eV", "methods_and_checks": ["Plane-wave PAW DFT on slabs in VASP 6.6.1, with no zero-point terms. A learned potential proposed the structures, r²SCAN+rVV10 converged them, and any other method is a single point on those. This sort of step missed our check against measurements. Against 4 measured apparent activation energies, of silanes with silica's OH and of water with Al–CH₃, with zero-point terms added, r²SCAN+rVV10 was off by 0.27 eV on average (31% of their mean size), and too low in 2. On the same structures the error was 0.26 eV (30%) in HSE06-D3(BJ), 0.28 eV (33%) in rev-vdW-DF2, 0.48 eV (56%) in RPBE. Of 5 differences over 0.3 eV between those cases, r²SCAN+rVV10 had the right sign in 3, and was off by 0.45 eV (55%) on average. One reference was measured in supercritical CO₂, and one is our slope through two measured rates. No barrier of a metal precursor, or on a nitride, was checked. As a rough test of energies, one molecule's ligand exchanges in r²SCAN+rVV10 released this share of a whole cycle's measured heat, which includes the film's condensation: 72% for Al₂O₃. These checks, and any counts of repeated searches, are from calculations in our DFT code, another code. On our DFT code's structures for 81 cases, VASP's barriers and energies differed from that code's by a mean 0.016 eV in r²SCAN+rVV10 (1.4% of their mean size), by 0.009 eV or less in HSE06-D3(BJ) and RPBE (under 1%), and by 0.031 eV in rev-vdW-DF2 (3%). In the 38 quickest of 64 cases that were repeated whole, r²SCAN+rVV10's values differed by a median 0.013 eV (1%). But three of those searches ended with another path or site, and had values up to fourfold, or 1.5 eV, apart. RPBE has no dispersion term, so can put a state that dispersion binds, as it does a large adsorbed molecule, far too high. The methods' agreement is therefore also counted without it."], "members": [{"member": "Al (monomer)", "note": "In such a lowest product the bridging N usually keeps both its H atoms, and the graft can gain a further bond to the surface, which the value includes.", "r²SCAN+rVV10": 1.79, "HSE06-D3(BJ)": 1.75, "rev-vdW-DF2": 1.67, "RPBE": 1.36}, {"member": "B", "note": "Its own record lists a doubt. Its largest rise ends at a product far above its lowest. In such a lowest product the bridging N usually keeps both its H atoms, and the graft can gain a further bond to the surface, which the value includes.", "r²SCAN+rVV10": 1.28, "HSE06-D3(BJ)": 1.33, "rev-vdW-DF2": 1.21, "RPBE": 0.84}], "agreement": {"margin": 0.03, "all methods but RPBE": {"on_each_member's_sign": {"agree": 2, "disagree": 0}, "on_each_pair's_order": {"agree": 1, "disagree": 0}}, "all methods": {"on_each_member's_sign": {"agree": 2, "disagree": 0}, "on_each_pair's_order": {"agree": 1, "disagree": 0}}, "HSE06-D3(BJ) against r²SCAN+rVV10": {"on_each_member's_sign": {"agree": 2, "disagree": 0}, "on_each_pair's_order": {"agree": 1, "disagree": 0}, "mean_difference": 0.005, "mean_absolute_difference_as_percent_of_the_mean_size": 2.9, "mean_absolute_difference_in_changes_between_members_as_percent_of_their_mean_size": 17.6}, "rev-vdW-DF2 against r²SCAN+rVV10": {"on_each_member's_sign": {"agree": 2, "disagree": 0}, "on_each_pair's_order": {"agree": 1, "disagree": 0}, "mean_difference": -0.095, "mean_absolute_difference_as_percent_of_the_mean_size": 6.2, "mean_absolute_difference_in_changes_between_members_as_percent_of_their_mean_size": 9.8}, "RPBE against r²SCAN+rVV10": {"on_each_member's_sign": {"agree": 2, "disagree": 0}, "on_each_pair's_order": {"agree": 1, "disagree": 0}, "mean_difference": -0.435, "mean_absolute_difference_as_percent_of_the_mean_size": 28.3, "mean_absolute_difference_in_changes_between_members_as_percent_of_their_mean_size": 2.0}}}, {"quantity": "the saddle's energy from the gas, in eV", "methods_and_checks": ["Plane-wave PAW DFT on slabs in VASP 6.6.1, with no zero-point terms. A learned potential proposed the structures, r²SCAN+rVV10 converged them, and any other method is a single point on those. This sort of step missed our check against measurements. Against 4 measured apparent activation energies, of silanes with silica's OH and of water with Al–CH₃, with zero-point terms added, r²SCAN+rVV10 was off by 0.27 eV on average (31% of their mean size), and too low in 2. On the same structures the error was 0.26 eV (30%) in HSE06-D3(BJ), 0.28 eV (33%) in rev-vdW-DF2, 0.48 eV (56%) in RPBE. Of 5 differences over 0.3 eV between those cases, r²SCAN+rVV10 had the right sign in 3, and was off by 0.45 eV (55%) on average. One reference was measured in supercritical CO₂, and one is our slope through two measured rates. No barrier of a metal precursor, or on a nitride, was checked. As a rough test of energies, one molecule's ligand exchanges in r²SCAN+rVV10 released this share of a whole cycle's measured heat, which includes the film's condensation: 72% for Al₂O₃. These checks, and any counts of repeated searches, are from calculations in our DFT code, another code. On our DFT code's structures for 81 cases, VASP's barriers and energies differed from that code's by a mean 0.016 eV in r²SCAN+rVV10 (1.4% of their mean size), by 0.009 eV or less in HSE06-D3(BJ) and RPBE (under 1%), and by 0.031 eV in rev-vdW-DF2 (3%). In the 38 quickest of 64 cases that were repeated whole, r²SCAN+rVV10's values differed by a median 0.013 eV (1%). But three of those searches ended with another path or site, and had values up to fourfold, or 1.5 eV, apart. RPBE has no dispersion term, so can put a state that dispersion binds, as it does a large adsorbed molecule, far too high. The methods' agreement is therefore also counted without it."], "members": [{"member": "Al (monomer)", "note": "In such a lowest product the bridging N usually keeps both its H atoms, and the graft can gain a further bond to the surface, which the value includes.", "r²SCAN+rVV10": -1.88, "HSE06-D3(BJ)": -1.99, "rev-vdW-DF2": -1.76, "RPBE": -0.86}, {"member": "B", "note": "Its own record lists a doubt. Its largest rise ends at a product far above its lowest. In such a lowest product the bridging N usually keeps both its H atoms, and the graft can gain a further bond to the surface, which the value includes.", "r²SCAN+rVV10": -1.37, "HSE06-D3(BJ)": -1.44, "rev-vdW-DF2": -1.28, "RPBE": -0.37}], "agreement": {"margin": 0.03, "all methods but RPBE": {"on_each_member's_sign": {"agree": 2, "disagree": 0}, "on_each_pair's_order": {"agree": 1, "disagree": 0}}, "all methods": {"on_each_member's_sign": {"agree": 2, "disagree": 0}, "on_each_pair's_order": {"agree": 1, "disagree": 0}}, "HSE06-D3(BJ) against r²SCAN+rVV10": {"on_each_member's_sign": {"agree": 2, "disagree": 0}, "on_each_pair's_order": {"agree": 1, "disagree": 0}, "mean_difference": -0.09, "mean_absolute_difference_as_percent_of_the_mean_size": 5.5, "mean_absolute_difference_in_changes_between_members_as_percent_of_their_mean_size": 7.8}, "rev-vdW-DF2 against r²SCAN+rVV10": {"on_each_member's_sign": {"agree": 2, "disagree": 0}, "on_each_pair's_order": {"agree": 1, "disagree": 0}, "mean_difference": 0.105, "mean_absolute_difference_as_percent_of_the_mean_size": 6.5, "mean_absolute_difference_in_changes_between_members_as_percent_of_their_mean_size": 5.9}, "RPBE against r²SCAN+rVV10": {"on_each_member's_sign": {"agree": 2, "disagree": 0}, "on_each_pair's_order": {"agree": 1, "disagree": 0}, "mean_difference": 1.01, "mean_absolute_difference_as_percent_of_the_mean_size": 62.2, "mean_absolute_difference_in_changes_between_members_as_percent_of_their_mean_size": 3.9}}}, {"quantity": "the adsorption energy, in eV", "methods_and_checks": ["Plane-wave PAW DFT on slabs in VASP 6.6.1, with no zero-point terms. A learned potential proposed the structures, r²SCAN+rVV10 converged them, and any other method is a single point on those. This sort of step missed our check against measurements. Against 4 measured apparent activation energies, of silanes with silica's OH and of water with Al–CH₃, with zero-point terms added, r²SCAN+rVV10 was off by 0.27 eV on average (31% of their mean size), and too low in 2. On the same structures the error was 0.26 eV (30%) in HSE06-D3(BJ), 0.28 eV (33%) in rev-vdW-DF2, 0.48 eV (56%) in RPBE. Of 5 differences over 0.3 eV between those cases, r²SCAN+rVV10 had the right sign in 3, and was off by 0.45 eV (55%) on average. One reference was measured in supercritical CO₂, and one is our slope through two measured rates. No barrier of a metal precursor, or on a nitride, was checked. As a rough test of energies, one molecule's ligand exchanges in r²SCAN+rVV10 released this share of a whole cycle's measured heat, which includes the film's condensation: 72% for Al₂O₃. These checks, and any counts of repeated searches, are from calculations in our DFT code, another code. On our DFT code's structures for 81 cases, VASP's barriers and energies differed from that code's by a mean 0.016 eV in r²SCAN+rVV10 (1.4% of their mean size), by 0.009 eV or less in HSE06-D3(BJ) and RPBE (under 1%), and by 0.031 eV in rev-vdW-DF2 (3%). In the 38 quickest of 64 cases that were repeated whole, r²SCAN+rVV10's values differed by a median 0.013 eV (1%). But three of those searches ended with another path or site, and had values up to fourfold, or 1.5 eV, apart. RPBE has no dispersion term, so can put a state that dispersion binds, as it does a large adsorbed molecule, far too high. The methods' agreement is therefore also counted without it."], "members": [{"member": "Al (monomer)", "note": "In such a lowest product the bridging N usually keeps both its H atoms, and the graft can gain a further bond to the surface, which the value includes.", "r²SCAN+rVV10": -2.79, "HSE06-D3(BJ)": -2.89, "rev-vdW-DF2": -2.59, "RPBE": -1.87}, {"member": "B", "note": "Its own record lists a doubt. Its largest rise ends at a product far above its lowest. In such a lowest product the bridging N usually keeps both its H atoms, and the graft can gain a further bond to the surface, which the value includes.", "r²SCAN+rVV10": -2.12, "HSE06-D3(BJ)": -2.24, "rev-vdW-DF2": -2.01, "RPBE": -1.2}], "agreement": {"margin": 0.03, "all methods but RPBE": {"on_each_member's_sign": {"agree": 2, "disagree": 0}, "on_each_pair's_order": {"agree": 1, "disagree": 0}}, "all methods": {"on_each_member's_sign": {"agree": 2, "disagree": 0}, "on_each_pair's_order": {"agree": 1, "disagree": 0}}, "HSE06-D3(BJ) against r²SCAN+rVV10": {"on_each_member's_sign": {"agree": 2, "disagree": 0}, "on_each_pair's_order": {"agree": 1, "disagree": 0}, "mean_difference": -0.11, "mean_absolute_difference_as_percent_of_the_mean_size": 4.5, "mean_absolute_difference_in_changes_between_members_as_percent_of_their_mean_size": 3.0}, "rev-vdW-DF2 against r²SCAN+rVV10": {"on_each_member's_sign": {"agree": 2, "disagree": 0}, "on_each_pair's_order": {"agree": 1, "disagree": 0}, "mean_difference": 0.155, "mean_absolute_difference_as_percent_of_the_mean_size": 6.3, "mean_absolute_difference_in_changes_between_members_as_percent_of_their_mean_size": 13.4}, "RPBE against r²SCAN+rVV10": {"on_each_member's_sign": {"agree": 2, "disagree": 0}, "on_each_pair's_order": {"agree": 1, "disagree": 0}, "mean_difference": 0.92, "mean_absolute_difference_as_percent_of_the_mean_size": 37.5, "mean_absolute_difference_in_changes_between_members_as_percent_of_their_mean_size": 0.0}}}, {"quantity": "the reaction energy, in eV", "methods_and_checks": ["Plane-wave PAW DFT on slabs in VASP 6.6.1, with no zero-point terms. A learned potential proposed the structures, r²SCAN+rVV10 converged them, and any other method is a single point on those. This sort of step missed our check against measurements. Against 4 measured apparent activation energies, of silanes with silica's OH and of water with Al–CH₃, with zero-point terms added, r²SCAN+rVV10 was off by 0.27 eV on average (31% of their mean size), and too low in 2. On the same structures the error was 0.26 eV (30%) in HSE06-D3(BJ), 0.28 eV (33%) in rev-vdW-DF2, 0.48 eV (56%) in RPBE. Of 5 differences over 0.3 eV between those cases, r²SCAN+rVV10 had the right sign in 3, and was off by 0.45 eV (55%) on average. One reference was measured in supercritical CO₂, and one is our slope through two measured rates. No barrier of a metal precursor, or on a nitride, was checked. As a rough test of energies, one molecule's ligand exchanges in r²SCAN+rVV10 released this share of a whole cycle's measured heat, which includes the film's condensation: 72% for Al₂O₃. These checks, and any counts of repeated searches, are from calculations in our DFT code, another code. On our DFT code's structures for 81 cases, VASP's barriers and energies differed from that code's by a mean 0.016 eV in r²SCAN+rVV10 (1.4% of their mean size), by 0.009 eV or less in HSE06-D3(BJ) and RPBE (under 1%), and by 0.031 eV in rev-vdW-DF2 (3%). In the 38 quickest of 64 cases that were repeated whole, r²SCAN+rVV10's values differed by a median 0.013 eV (1%). But three of those searches ended with another path or site, and had values up to fourfold, or 1.5 eV, apart. RPBE has no dispersion term, so can put a state that dispersion binds, as it does a large adsorbed molecule, far too high. The methods' agreement is therefore also counted without it."], "members": [{"member": "Al (monomer)", "note": "In such a lowest product the bridging N usually keeps both its H atoms, and the graft can gain a further bond to the surface, which the value includes.", "r²SCAN+rVV10": -1.5, "HSE06-D3(BJ)": -1.64, "rev-vdW-DF2": -1.36, "RPBE": -1.06}, {"member": "B", "note": "Its own record lists a doubt. Its largest rise ends at a product far above its lowest. In such a lowest product the bridging N usually keeps both its H atoms, and the graft can gain a further bond to the surface, which the value includes.", "r²SCAN+rVV10": -1.55, "HSE06-D3(BJ)": -1.75, "rev-vdW-DF2": -1.49, "RPBE": -1.16}], "agreement": {"margin": 0.03, "all methods but RPBE": {"on_each_member's_sign": {"agree": 2, "disagree": 0}, "on_each_pair's_order": {"agree": 1, "disagree": 0}}, "all methods": {"on_each_member's_sign": {"agree": 2, "disagree": 0}, "on_each_pair's_order": {"agree": 1, "disagree": 0}}, "HSE06-D3(BJ) against r²SCAN+rVV10": {"on_each_member's_sign": {"agree": 2, "disagree": 0}, "on_each_pair's_order": {"agree": 1, "disagree": 0}, "mean_difference": -0.17, "mean_absolute_difference_as_percent_of_the_mean_size": 11.1, "mean_absolute_difference_in_changes_between_members_as_percent_of_their_mean_size": 120.0}, "rev-vdW-DF2 against r²SCAN+rVV10": {"on_each_member's_sign": {"agree": 2, "disagree": 0}, "on_each_pair's_order": {"agree": 1, "disagree": 0}, "mean_difference": 0.1, "mean_absolute_difference_as_percent_of_the_mean_size": 6.6, "mean_absolute_difference_in_changes_between_members_as_percent_of_their_mean_size": 160.0}, "RPBE against r²SCAN+rVV10": {"on_each_member's_sign": {"agree": 2, "disagree": 0}, "on_each_pair's_order": {"agree": 1, "disagree": 0}, "mean_difference": 0.415, "mean_absolute_difference_as_percent_of_the_mean_size": 27.2, "mean_absolute_difference_in_changes_between_members_as_percent_of_their_mean_size": 100.0}}}]}